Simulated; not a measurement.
{"formula": "B3N3H12", "space_group": "Pbcm", "property": "spin–orbit splittings at the band edges", "method": {"name": "r²SCAN with spin–orbit coupling", "program": "dft", "known_error": "In our tests on 11 semiconductors with no atom heavier than tellurium, r²SCAN's split-off energies were typically 5% under the measured ones (in Carrier and Wei, arXiv:cond-mat/0403409), while its gaps are usually too narrow, and its spin splittings have had only one test against measurement (Sakano et al., arXiv:1205.3005)."}, "notes": ["The bands, and so the gap, were made self-consistent with spin–orbit coupling, with no atom moved.", "The crystal has an inversion, which with time reversal keeps every level twofold, so no band's spins are split.", "The remaining notes are on the crystal's structure and ground state.", "In a crystal of molecules, the gap in r²SCAN+rVV10 was typically 35 to 45% narrower than by G₀W₀ in our tests."], "values": {"r²SCAN_gap_without_the_coupling_eV": 6.41, "r²SCAN_gap_with_the_coupling_eV": 6.41, "valence_top_at": "Γ", "conduction_bottom_at": "Γ", "valence_spin_splitting_meV": 0, "valence_spin_splitting_coefficient_α_eV_Å": 0, "conduction_spin_splitting_meV": 0, "conduction_spin_splitting_coefficient_α_eV_Å": 0}, "structure": {"cell": {"a": 4.283, "b": 12, "c": 10.979}, "sites": [["N", "4d", 0.2443, 0.1322, 0.25], ["N", "8e", 0.245, 0.5506, 0.6346], ["H", "4d", 0.007, 0.1407, 0.25], ["H", "4d", 0.243, 0.7898, 0.25], ["H", "4d", 0.3261, 0.2121, 0.25], ["H", "4d", 0.3595, 0.3794, 0.25], ["H", "8e", 0.0076, 0.5548, 0.627], ["H", "8e", 0.2443, 0.1215, 0.0409], ["H", "8e", 0.3259, 0.5899, 0.5585], ["H", "8e", 0.36, 0.576, 0.1268], ["B", "4d", 0.3559, 0.8828, 0.25], ["B", "8e", 0.3556, 0.0745, 0.1293]], "relaxed_in": "r²SCAN+rVV10", "starting_structure": "a measured one from the Crystallography Open Database"}, "ground_state": {"method": "r²SCAN+rVV10", "program": "dft", "energy_above_hull_meV_per_atom": 53, "magnetic_order": "none"}, "notes_on_the_results": {"notes": ["Without the coupling, neither edge is a threefold level that lies clear of the other bands, so no split-off energy is given.", "The remaining notes are on the crystal's structure and ground state.", "Its volume ends 6% smaller than in the measured structure from which it began. The calculation leaves out thermal and zero-point expansion."]}, "run_times": {"this_property": ["r²SCAN single point, 2 runs (72 atoms): 8 s (20 k-points) and 14 s (84 k-points) on 16 vCPUs (AMD EPYC).", "r²SCAN single point with band energies, 2 runs (72 atoms, 20 k-points): 9 s (bands at 4 k-points) and 17 s (bands at 42 k-points) on 16 vCPUs (AMD EPYC).", "r²SCAN+SOC single point with band energies (72 atoms, 20 k-points, with a search for the band edges over many further k-points): 22 s on 16 vCPUs (AMD EPYC).", "Together these used 19 vCPU-minutes."]}}